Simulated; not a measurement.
{"formula": "ZnCrO4", "space_group": "P2_1/c", "property": "Bader charges", "method": {"name": "r²SCAN, with Bader's analysis of the density", "program": "our DFT code", "known_error": "In our tests on over 100 crystals, our DFT code's and VASP's mean charges of an element differed by 0.01 e in the median, and by about 0.3 e at most, in perchlorates, where our DFT code's match a calculation with all the electrons."}, "notes": ["Sites are numbered by element in the order of the structure's list, and are given only where an element's atoms differ by 0.05 e or more.", "A Bader charge is not an oxidation state: in a salt it's usually smaller, and in an alloy it also counts how the atoms share the space.", "Our own script averages the atoms' charges, and gives any maximum of the density on a bond between two like atoms of a non-metal or metalloid to those atoms.", "The remaining notes are on the crystal's structure and ground state.", "The gap in r²SCAN is typically 20 to 30% too narrow, by our tests."], "caution": "The crystal's structure or ground state is in some doubt; see the notes after the results.", "structure": {"cell": {"a": 5.138, "b": 8.171, "c": 8.073, "beta": 115.4}, "sites": [["Zn", "4e", 0.0924, 0.0385, 0.3368], ["Cr", "4e", 0.3485, 0.7001, 0.5825], ["O", "4e", 0.1378, 0.6326, 0.0316], ["O", "4e", 0.2272, 0.5806, 0.4043], ["O", "4e", 0.3325, 0.6056, 0.756], ["O", "4e", 0.3205, 0.2586, 0.8635]], "relaxed_in": "r²SCAN", "starting_structure": "a calculated one from the Alexandria database"}, "values": {"mean_charges_e": {"Zn": 1.47, "Cr": 2.23, "O": -0.93}, "charges_of_unlike_sites_e": {"O1": -1.0, "O2": -0.89, "O3": -0.9, "O4": -0.9}, "mean_basin_volumes_Å3": {"Zn": 9.6, "Cr": 7.0, "O": 14.9}}, "ground_state": {"method": "r²SCAN", "program": "our DFT code", "energy_above_hull_meV_per_atom": 27, "magnetic_order": "none"}, "notes_on_the_results": {"notes": ["The remaining notes are on the crystal's structure and ground state.", "The crystal's relaxation moved far from the starting structure.", "The crystal lies 27 meV per atom above another structure of this formula, one from the Materials Project in space group Cmcm."]}, "run_times": {"this_property": ["Our DFT code, r²SCAN single point with Bader charges (24 atoms, 144 k-points): 22 s on 16 vCPUs (AMD EPYC)."]}}